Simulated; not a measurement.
{"formula": "AgZnSb", "space_group": "Aem2", "property": "Mössbauer parameters", "of": {"nucleus": "121Sb"}, "method": {"name": "r²SCAN", "program": "dft", "known_error": "In our tests its isomer shifts missed 16 measured ones by 0.5 mm/s on average, and its quadrupole couplings missed 83 measured ones of various elements, three of them Sb's, by 10% in the median."}, "notes": ["The parameters are for atoms at rest. Velocities are for the γ ray of 37.13 keV. The coupling is eQVzz, for the ground level's tabulated quadrupole moment Q of −543 mb (Stone, IAEA, INDC(NDS)-0833, 2021).", "The isomer shift is against InSb, from the density at the nucleus by a straight line that is fitted to the measured shifts of 16 sites. In our tests that line put InSb itself at +0.47 mm/s, and not at zero. How well it ranks similar crystals hasn't been tested.", "Spin–orbit coupling is left out, which can move the gradients at and beside Sb. In our tests it moved some heavy elements' by next to nothing, and Bi's in Bi₂Se₃ by over half."], "structure": {"cell": {"a": 7.609, "b": 4.824, "c": 7.571}, "sites": [["Ag", "4c", 0.0912, 0.25, 0], ["Zn", "4c", 0.4046, 0.25, 0.1539], ["Sb", "4c", 0.2847, 0.25, 0.478]], "relaxed_in": "r²SCAN", "starting_structure": "a calculated one from the Alexandria database"}, "values": {"sites": {"Sb": {"isomer_shift_mm_per_s": 0.58, "quadrupole_coupling_mm_per_s": 2.49, "Vzz_1e21_V_per_m2": -5.67, "asymmetry": 0.49, "Vzz_axis": "towards a neighbouring Zn"}}}, "ground_state": {"method": "r²SCAN", "program": "dft", "energy_above_hull_meV_per_atom": 76, "magnetic_order": "none"}, "notes_on_the_results": {"notes": ["By Löwdin's projections, Sb's valence shell holds 1.79 s and 4.29 p electrons, of which the p orbital along the axis of Vzz holds 1.45 electrons, and the two across it 1.42 each on average. These counts move charge from anions to cations, so they compare only between sites with like neighbours, and to about 0.03 electron. In our tests an imbalance of under 0.2 electron followed the gradient poorly. In a few test crystals an s electron was worth about −19 mm/s of shift, and a p electron +1."]}, "run_times": {"this_property": ["r²SCAN single point with electric field gradients (6 atoms, 2,916 k-points): 23 s on 16 vCPUs (AMD EPYC).", "r²SCAN single point with electric field gradients (6 atoms, 1,372 k-points): 48 s on 4 vCPUs (AMD EPYC).", "r²SCAN single point (6 atoms, 640 k-points): 25 s on 4 vCPUs (AMD EPYC).", "Together these used 11 vCPU-minutes."]}}